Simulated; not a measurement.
{"formula": "La6Sb2As3Te", "space_group": "C2/m", "property": "plasma frequency and Fermi velocity", "method": {"name": "r²SCAN+rVV10", "program": "The DFT code and BoltzTraP2 26.3.1", "known_error": "In our tests on 28 metals, its plasma frequencies missed the measured ones by 13% in the median and were mostly too high, most of all in the magnets Fe and FeSn, at 1.7 and 2.6 times the measured."}, "notes": ["BoltzTraP2 interpolated the bands from 1171 irreducible k-points. The sums over the Fermi surface are at 300 K, without spin–orbit coupling. The plasma frequency is Drude's, unscreened. All electrons are taken to have one mean free path λ, which isn't calculated. Correlations that make electrons heavier are left out."], "structure": {"cell": {"a": 19.57, "b": 4.466, "c": 8.996, "beta": 103.77}, "sites": [["La", "4i", 0.164, 0, 0.0912], ["La", "4i", 0.1719, 0, 0.576], ["La", "4i", 0.4964, 0, 0.7644], ["Sb", "4i", 0.3344, 0, 0.1686], ["As", "2a", 0, 0, 0], ["As", "4i", 0.3344, 0, 0.6662], ["Te", "2c", 0, 0, 0.5]], "relaxed_in": "r²SCAN+rVV10", "starting_structure": "a calculated one from the Alexandria database"}, "values": {"plasma_frequency_eV": 2.66, "rms_fermi_velocity_1e5_m_per_s": 6.17, "resistivity_times_mean_free_path_1e-16_ohm_m2": 43.4, "lowest_plasma_frequency_eV": 2.5, "highest_plasma_frequency_eV": 2.78, "resistivity_times_mean_free_path_along_best_axis_1e-16_ohm_m2": 39.2, "resistivity_times_mean_free_path_along_worst_axis_1e-16_ohm_m2": 50.7}, "ground_state": {"method": "r²SCAN+rVV10", "program": "dft", "energy_above_hull_meV_per_atom": 7, "magnetic_order": "none"}, "notes_on_the_results": {"notes": ["The plasma frequency is 2.78 eV along b, 2.70 at 8° from the normal to the ab plane and 2.50 at 8° from a, with a root mean square of 2.66. On their own k-mesh, these sums have 0.23 states per eV and atom at the Fermi level.", "The resistivity times λ is 39.2 × 10⁻¹⁶ Ω m² along b, 41.9 at 5° from the normal to the ab plane and 50.7 at 5° from a, with a harmonic mean of 43.4."]}, "run_times": {"this_property": ["r²SCAN+rVV10 single point with band energies, 7 runs (12 atoms, 135 k-points): from 20 s (bands at 69 k-points) to 96 s (bands at 1,171 k-points) on 16 vCPUs (AMD EPYC), summing to 4.9 min.", "BoltzTraP2, band interpolation and Boltzmann transport, 4 runs (12 atoms, 3 bands): from 3 s (69 irreducible k-points) to 6 s (1,171 irreducible k-points) on 4 vCPUs (AMD EPYC), summing to 15 s.", "Together these used 79 vCPU-minutes."]}}